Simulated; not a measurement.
{"formula": "Cu2MgSnS4", "space_group": "I-42m", "property": "point defect", "of": {"defect": "Mg vacancy"}, "method": {"name": "r²SCAN supercell at one k-point, searched from several starting structures in PBEsol, corrected for its size, and set against HSE06's band edges", "program": "VASP 6.6.1, with our DFT code for the band edges and the permittivity, and pydefect 0.10.1 for the correction"}, "notes": ["Charges from +2 to −2 were calculated, in a supercell of 48 atoms whose images lie 10.3 Å apart. There, at one mean-value k-point, away from Γ, VASP relaxed 18 defect structures with PBEsol, and then, with r²SCAN, the best at each charge that the defect held. A relaxation stops, often at its first step in the second functional, once it is predicted to gain under 4 meV more in the first or 8 meV in the second, and that gain is counted. One that runs out of steps may have up to 50 meV left. The size correction (after Kumagai and Oba) uses a static permittivity of 9.9 to 10.2 by axis.", "At a charge of 0 or above, the vacancy's holes can bond the anions around it in many ways. So further starting structures brought those anions together, or moved one towards the empty site. The most promising new structures, if any, were also relaxed in r²SCAN, and count where it finds them clearly lower. A still lower one isn't ruled out.", "The remaining notes are on the crystal's structure and ground state.", "r²SCAN puts Cu's and Ag's filled d levels too high, so such a compound's gap is typically 0.6 to 1.1 eV too narrow, and can close."], "caution": "Some of these results are doubtful; see the notes after them.", "values": {"host_band_gap_eV": 1.48, "stable_charges": [0, -1, -2], "further_charges_may_be_stable": true, "transition_levels": [{"charges": "0/-1", "above_valence_band_eV": 0.25, "below_conduction_band_eV": 1.23}, {"charges": "-1/-2", "above_valence_band_eV": 0.47, "below_conduction_band_eV": 1.01}], "formation_energy_with_fermi_level_at_valence_band_top_eV": {"0": 2.25, "-1": 2.5, "-2": 2.98}, "formation_energy_with_fermi_level_in_mid_gap_eV": 1.5, "growth_for_these_energies": {"favours_the_defect": "most", "chemical_potentials_from_elements_at_0_K_eV": {"Mg": -2.74}, "in_equilibrium_with": ["the phases into which the crystal would decompose, in its place", "solid MgS from the Materials Project", "solid SnS from the Materials Project", "solid Cu₃SnS₄ from Alexandria", "solid Cu₂MgSn₃S₈ (structure by analogy)"]}, "opposite_growth": {"chemical_potentials_from_elements_at_0_K_eV": {"Mg": -2.52}, "in_equilibrium_with": ["the phases into which the crystal would decompose, in its place", "elemental Cu", "solid MgS from the Materials Project", "solid SnS from the Materials Project", "solid Cu₃SnS₄ from Alexandria"], "adds_to_formation_energy_eV": 0.22}, "unpaired_electrons": {"0": 0, "-1": 1, "-2": 0}}, "structure": {"cell": {"a": 5.523, "c": 10.813}, "sites": [["Cu", "4d", 0, 0.5, 0.25], ["Mg", "2a", 0, 0, 0], ["Sn", "2b", 0, 0, 0.5], ["S", "8i", 0.2484, 0.2484, 0.3641]], "relaxed_in": "r²SCAN", "starting_structure": "a calculated one, made by putting other elements into a structure from the Materials Project or the Crystallography Open Database and relaxing it with the learned potential PET-OMat"}, "ground_state": {"method": "r²SCAN", "program": "our DFT code", "energy_above_hull_meV_per_atom": 19, "magnetic_order": "none"}, "notes_on_the_results": {"notes": ["Aligned by the mean electrostatic potential, HSE06's valence-band top lies 0.73 eV below r²SCAN's, and its conduction-band bottom 0.11 eV above r²SCAN's, whose gap is 0.64 eV with the supercell's settings. These values leave out spin–orbit coupling, which narrows the ground state's gap by 0.03 eV. Unless it is said below, a deep level stays put while those edges move, so its depth changes by that edge's shift.", "At a charge of −1 the hole has a wide orbital made of the band's own states, so that hole's energy is counted from the valence-band top, and moves with it from r²SCAN to HSE06.", "At a charge of −2, its 4 nearest S (at first 2.45 Å away) move about 0.1 Å inwards. At a charge of −1, with one unpaired electron, its 4 nearest S (at first 2.45 Å away) move about 0.1 Å inwards. At a charge of 0, one S atom nearby moves 1.0 Å towards the site, and then has 1 S at 2.11 Å, 1 Cu at 2.30 Å and 1 Sn at 2.56 Å, while one other S atom moves 1.0 Å towards the site.", "These energies put the crystal 19 meV per atom above its competing phases of other formulas, which is within the functional's error, so it is taken as level with them, which narrows the chemical potentials' range or fixes them.", "The following capture's numbers are only for information, and aren't settled, since a carrier has a wide orbital, which so small a cell confines. At a charge of −1 the defect can capture an electron from the conduction-band bottom, which frees 1.01 eV. The atoms then move, by 0.6 amu^½ Å in mass-weighted distance, and give 0.07 eV to phonons, so the emission peaks at 0.94 eV. Of that relaxation, 0.06 eV is the correction for the cell's size, mostly for the ions' polarisation beyond it. The motion and its forces are only those within the cell. They relax too little within the cell for the phonons' energy to be told from noise, but by a classical estimate the band is 0.14 eV wide at half its height at 300 K. As it came, that energy is 28 meV, for a Huang–Rhys factor of 2.4, which is only for information. The two states' parabolas cross 3.2 eV up, which is the classical barrier to capture without light. Any error in HSE06's gap passes into these energies.", "With the Fermi level at the valence-band top, Cu on Mg's site and a distant vacancy of Cu together cost 0.7 eV less, so there this vacancy may turn into such a pair.", "The charge −1 is stable by only 0.11 eV, which is within this method's error, so it may not be stable at all. Only the nearest neighbours are listed, so longer bonds may be left out."], "on_the_method": {"known_error": "This sort of defect wasn't checked systematically, but donors' levels deeper than 0.1 eV were 0.4 eV from measured ones on average, and anion vacancies' 0.6 eV; formation energies were 0.5 eV off for Schottky and Frenkel pairs, nearly all in halides, and a like calculation of neutral oxygen vacancies was 0.8 eV off."}}, "run_times": {"this_property": ["Our DFT code, HSE06 single point with band energies (8 atoms, 5×5×5 k-mesh, bands at 1 k-point): 47 s on 16 vCPUs (AMD EPYC).", "Our DFT code, r²SCAN single point with band energies (8 atoms, 147 k-points, bands at 4 k-points): 9 s on 4 vCPUs (AMD EPYC).", "Our DFT code, r²SCAN DFPT Γ-point phonons, permittivity and Born charges with their ground state (8 atoms, 245 k-points, 980-point k-mesh for the density and further k-points of its own for the field's response): 80 s on 16 vCPUs (AMD EPYC).", "pydefect, finite-size charge corrections, 15 runs: 1 to 3 s each on 4 vCPUs, summing to 30 s.", "Its runs, timed or not, include those on the perfect crystal, and any on an element, but not those behind its hull of competing phases."]}}